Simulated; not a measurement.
{"formula": "AgCuSn2Se4", "space_group": "Fmm2", "property": "optical response and colour of a metal", "method": {"name": "r²SCAN+rVV10", "program": "dft", "known_error": "In our tests on 21 metals, its reflectance near 633 nm missed the measured one by 4 percentage points in the median, but by 19 to 28 in copper, TiN and AuAl₂, and in an earlier test by 38 in VN."}, "notes": ["The spectrum is that of independent particles, without local fields or spin–orbit coupling. The free electrons' damping isn't calculated, but taken as 0.1 eV. The transitions between bands are smeared by 0.1 eV, and their lifetimes, which would smooth peaks and dips, are left out.", "The lowest plasmon is taken as the first energy at which ε₁ rises through zero with an ε₂ under 2, or under 5 if that zero is sharp. The strongest peak of energy loss can lie far higher. Over 8 eV ε₁ often grazes zero, so the plasmon can be many eV wide, and another zero could have counted. Its energy hasn't been tested against measurement."], "values": {"unscreened_plasma_energy_of_free_electrons_eV": 2.98, "least_unscreened_plasma_energy_over_polarisations_eV": 1.28, "polarisation_of_plasmon_and_onset": "along b", "lowest_plasmon_eV": 15.55, "interband_onset_eV": null, "reflectance_percent": {"450 nm": 28, "550 nm": 35, "633 nm": 35, "650 nm": 36}, "permittivity_at_633_nm": {"ε1": 5.7, "ε2": 4.1}, "dip_in_reflectance": {"wavelength_nm": 460, "reflectance_percent": 28}, "interband_ε2": {"0.5 eV": 9.6, "0.75 eV": 7.0, "1 eV": 8.5, "1.25 eV": 7.9, "1.5 eV": 4.9, "2 eV": 4.1, "3 eV": 6.6, "5 eV": 9.3}, "colour_CIELAB": {"L*": 65, "a*": 0, "b*": 7, "C*": 7}, "sunlight_absorbed_by_an_opaque_piece_percent": 63, "daylight_through_a_10_nm_film_percent": 52, "width_of_hyperbolic_range_eV": 0.52, "absorption_of_a_small_sphere_in_water_um2_per_um3": {"400 to 700 nm": 13, "700 to 1350 nm": 4.9}, "mean_interband_ε2_from_800_to_2500_nm": 7.3}, "structure": {"cell": {"a": 8.249, "b": 10.029, "c": 9.761}, "sites": [["Ag", "4a", 0, 0, 0], ["Cu", "4a", 0, 0, 0.505], ["Sn", "8b", 0.25, 0.25, 0.2424], ["Se", "8c", 0, 0.231, 0.4175], ["Se", "8d", 0.2346, 0, 0.6508]], "relaxed_in": "r²SCAN+rVV10", "starting_structure": "a calculated one from the Alexandria database"}, "ground_state": {"method": "r²SCAN+rVV10", "program": "dft", "energy_above_hull_meV_per_atom": 103, "magnetic_order": "none"}, "notes_on_the_results": {"notes": ["A reflectance is a flat surface's at normal incidence, and the colour is that of its mirror reflection in daylight. They and ε are means over polarisations. The film is free-standing, and the sunlight is AM1.5G. The sphere is far smaller than the wavelength, and a value for a range is a mean over photon energy. The dip is the lowest clear local minimum from 390 to 750 nm, and its place is only rough.", "The crystal is so anisotropic that the film is calculated from the whole tensor of ε, and not from its mean. The film's value is the daylight that passes through flat grains which are much wider than the wavelength, averaged over all their orientations, for unpolarised light that falls face on. A single crystal 10 nm thick would pass 47 to 57%, depending on its orientation. A film whose grains are far smaller than its thickness would pass 53%, by Bruggeman's effective medium. We haven't tested either model of the grains against a measured film, and grains of a size between them can give a value outside both.", "The free electrons' plasma energy is 2.98 eV (1.3 along a, 4.8 along b and 1.5 along c). The plasmon is given for light polarised along b, where the crystal conducts best. That polarisation's ε₁ first rises through zero at 2.47 eV, but with an ε₂ of 4.8 that is too damped to count as a plasmon. With such a loss a zero counts only if its width is under a fifth of its energy, and this one's width is 0.90 eV. The lowest zero that is sharp, or has little loss, is the plasmon at 15.55 eV.", "Up to 8 eV, the mean ε₂ of the transitions between bands has a local peak of 9.7 at 5.2 eV. For light polarised along b, the ε₂ of the transitions between bands is already over 1 at 0.3 eV, the lowest energy that is looked at, so no onset is given. A clear window, in which it stays under 1 just above the plasmon, is looked for only where the plasmon lies under 5 eV.", "At 633 nm, by axis, ε is 11 + 2.8i along a, −3.1 + 6.7i along b and 9.0 + 2.7i along c. Depending on the polarisation, it reflects 30% along a, 48% along b and 26% along c, a contrast of 22 points.", "Between 0.5 and 5 eV, a small sphere of it in water absorbs with its most prominent peak at 2.36 eV, where its cross-section for each volume is 17 μm² per μm³ and ε is −1.1 + 5.3i for the polarisation that absorbs most. By 5 eV that cross-section has risen further, to 39. The sphere's plasmon needs ε₁ near −3.5 and a small ε₂.", "From 0.42 eV to 0.94 eV the crystal is hyperbolic: ε₁ is negative for one polarisation and positive for another, and in both larger in size than ε₂. The loss matters least at 0.67 eV, where ε is 10 + 5.9i along a, −56 + 20i along b and 6.6 + 2.3i along c. Its lower end is set by the positive ε₁, and just beyond it ε is 3.5 + 3.5i along a. Its upper end is set by the negative ε₁, and just beyond it ε is −19 + 20i along b. The next widest such range is from 1.38 to 1.60 eV."]}, "run_times": {"this_property": ["r²SCAN+rVV10 single point with independent-particle optics (8 atoms, 7×7×7 k-mesh, 123 bands, k·p interpolation between the k-points): 2.2 min on 4 vCPUs (AMD EPYC)."]}}